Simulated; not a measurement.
{"formula": "Ti6NbZn5", "space_group": "Cmmm", "property": "surface energy and work function", "of": {"face": "(0 2 1)", "terminations": ["half a plane of Ti, with Zn at 0.38 Å, Ti at 0.75 Å and Zn at 1.18 Å beneath it as cut", "half a plane of Ti, with Zn at 0.43 Å, Ti at 0.76 Å and Zn at 1.16 Å beneath it as cut"]}, "method": {"name": "r²SCAN on a slab", "program": "dft", "known_error": "In our r²SCAN tests on four faces of Fe and Ni, work functions were 0.25 to 1.0 eV too low, and Fe's mean surface energy matched measurement; other magnets' are untested."}, "notes": ["The slab was started in the crystal's magnetic order, and no other was tried at the face.", "The surface stress is rough: in our test on one face of a metal, it went from 0.8 to 1.9 N/m with the mesh and the thickness.", "The moments are sizes, for each element's outermost atoms, however deep those lie. Each is within a sphere whose radius is about 0.4 of its atom's shortest bond, so a change in that bond at the face changes the value by that alone.", "The cut leaves half of one plane on each side, and a face that ends in a whole plane can have very different values.", "The cut breaks 30.4 Ti–Zn (2.73 to 2.77 Å), 17.0 Ti–Ti (3.11 to 3.17 Å), 9.7 Zn–Zn (3.14 to 3.17 Å), 3.6 Ti–Nb (2.73 Å) and 2.4 Nb–Zn (3.14 Å) bonds per nm², for the two new faces together.", "The slab's two sides differ, so its energy and stress are their means, and any pair of numbers is in the order of the terminations.", "The slab is bare and stoichiometric. A learned potential (PET-OMat) chose its cut and starting positions, from which r²SCAN relaxed it, with its middle held. A reconstruction may have been missed, and no other thickness was tried."], "caution": "Some of these results are doubtful; see the notes after them.", "values": {"mean_surface_energy_J_per_m2": 2.0, "work_function_eV": [3.69, 3.69], "mean_tensile_surface_stress_averaged_over_directions_N_per_m": 0.7, "outer_atoms_move_out_from_slab_middle_A": [{"Ti": -0.21}, {"Ti": -0.26}], "moment_within_spheres_of_topmost_atoms_μB": [{"Ti": 1.11}, {"Ti": 1.28}], "their_moment_within_spheres_in_the_crystal_μB": [{"Ti": 0.35}, {"Ti": 0.35}]}, "structure": {"cell": {"a": 4.478, "b": 13.419, "c": 6.272}, "sites": [["Ti", "4k", 0, 0, 0.2522], ["Ti", "8n", 0, 0.3329, 0.2478], ["Nb", "2b", 0.5, 0, 0], ["Zn", "2c", 0.5, 0, 0.5], ["Zn", "4i", 0, 0.1616, 0], ["Zn", "4j", 0, 0.1675, 0.5]], "relaxed_in": "r²SCAN", "starting_structure": "a calculated one from the Alexandria database", "slab": {"atoms": 72, "thickness_A": 13.7, "surface_cell": {"a": 4.48, "b": 18.37, "gamma": 90.0}}}, "ground_state": {"method": "r²SCAN", "program": "dft", "energy_above_hull_meV_per_atom": 34, "magnetic_order": "antiferromagnetic", "kind_of_order_is_decided_in_this_method": false}, "notes_on_the_results": {"notes": ["Another cut of this face gives 1.97 J/m², as the mean of its two sides.", "Another cut of this face, which the learned potential puts about as low or lower, wasn't calculated to the end or failed a check.", "The remaining notes are on the crystal's structure and ground state.", "The magnetic order is undecided, since the lowest states are too close to rank with confidence. DFT often gives a metal weak moments that the real one lacks, so this one's may not be real."]}, "run_times": {"this_property": ["The learned potential PET-OMat, first guess at the structure, which DFT may not use (24 atoms): 9 s on 4 vCPUs (Intel Xeon).", "The learned potential PET-OMat, screening and relaxations of candidate slabs, 3 runs (at most 96 atoms): from 69 s (1 face) to 3.0 min (9 faces) on 16 vCPUs (AMD EPYC), summing to 5.3 min.", "r²SCAN relaxation in a fixed cell, 5 runs (spin-polarised, cell with vacuum): from 59 s (48 atoms, 27 k-points, 5 steps) to 9.6 min (72 atoms, 18 k-points, 5 steps) on 16 vCPUs (AMD EPYC), summing to 23 min.", "r²SCAN single point, 8 runs (spin-polarised): from 79 s (48 atoms, 65 k-points, cell with vacuum) to 10 min (72 atoms, 39 k-points, cell with vacuum) on 16 vCPUs, summing to 27 min.", "Together these used 15 vCPU-hours.", "These runs were for 5 cuts of its faces together."]}}